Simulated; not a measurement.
{"formula": "Y5Se6", "space_group": "C2/m", "property": "electric field gradients and quadrupole couplings", "method": {"name": "r²SCAN+rVV10", "program": "dft", "known_error": "In our tests on 74 crystals, 83 quadrupole couplings of various elements lay typically 10% from the measured ones, and within 25% four times in five, though small ones can be far off."}, "notes": ["The gradients are for atoms at rest. Vzz is the tensor's principal value of largest size. A site's number counts its element's sites in the structure's order."], "caution": "Some of these results are doubtful; see the notes after them.", "values": {"sites": {"Y1": {"Vzz_1e21_V_per_m2": -1.51, "asymmetry": 0.53}, "Y2": {"Vzz_1e21_V_per_m2": 1.22, "asymmetry": 0.11}, "Y3": {"Vzz_1e21_V_per_m2": 0.59, "asymmetry": 0.55}, "Se1": {"Vzz_1e21_V_per_m2": -1.03, "asymmetry": 0.16, "Vzz_axis": "towards a neighbouring Y"}, "Se2": {"Vzz_1e21_V_per_m2": -2.21, "asymmetry": 0.02, "Vzz_axis": "towards a neighbouring Y"}}}, "structure": {"cell": {"a": 6.996, "b": 12.107, "c": 6.988, "beta": 109.53}, "sites": [["Y", "2a", 0, 0, 0], ["Y", "4g", 0, 0.3353, 0], ["Y", "4h", 0, 0.1654, 0.5], ["Se", "4i", 0.2539, 0, 0.7442], ["Se", "8j", 0.247, 0.3354, 0.7477]], "relaxed_in": "r²SCAN+rVV10", "starting_structure": "a calculated one from the Alexandria database"}, "ground_state": {"method": "r²SCAN+rVV10", "program": "dft", "energy_above_hull_meV_per_atom": 0, "magnetic_order": "none"}, "notes_on_the_results": {"notes": ["At Se1, a coarser mesh of k-points changes the gradient by 6%.", "By Löwdin's projections, Se1's p orbital along the axis of Vzz holds 1.58 electrons, and the two across it 1.55 each on average; Se2's p orbital along the axis of Vzz holds 1.59 electrons, and the two across it 1.56 each on average. These counts move charge from anions to cations, so they compare only between sites with like neighbours, and to about 0.03 electron. In our tests an imbalance of under 0.2 electron followed the gradient poorly.", "At Y1, Y2 and Y3, a coarser mesh of k-points may change the gradient by up to a quarter, or by 0.04 × 10²¹ V/m² where it is small."]}, "run_times": {"this_property": ["r²SCAN+rVV10 single point with electric field gradients, 2 runs (11 atoms): 14 s (288 k-points) and 22 s (9×9×9 k-mesh) on 16 vCPUs (AMD EPYC).", "r²SCAN+rVV10 single point (11 atoms, 288 k-points): 18 s on 16 vCPUs (AMD EPYC).", "Together these used 14 vCPU-minutes."]}}